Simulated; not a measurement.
{"formula": "Ag2HgI4", "space_group": "P-42m", "property": "point defect", "of": {"defect": "V on Hg's site"}, "method": {"name": "r²SCAN+rVV10 supercell at one k-point, searched from several starting structures in PBEsol, corrected for its size, and set against HSE06's band edges", "program": "VASP 6.6.1, with our DFT code for the band edges and the permittivity, and pydefect 0.10.1 for the correction", "known_error": "Twenty-nine levels of Ti to Cu, nearly all in tetrahedral semiconductors, were 0.2 eV from measured ones on average, but both in gaps of over 3.5 eV were 0.8 too high; formation energies were 0.5 eV off for Schottky and Frenkel pairs, nearly all in halides, and a like calculation of neutral oxygen vacancies was 0.8 eV off."}, "notes": ["Charges from +3 to −3 were calculated, in a supercell of 56 atoms whose images lie 12.7 Å apart. There, at one mean-value k-point, away from Γ, VASP relaxed 37 defect structures with PBEsol, and then, with r²SCAN+rVV10, the best at each charge that the defect held. A relaxation stops, often at its first step in the second functional, once it is predicted to gain under 4 meV more in the first or 8 meV in the second, and that gain is counted. One that runs out of steps may have up to 50 meV left. The size correction (after Kumagai and Oba) uses a static permittivity of 8.7 to 9.2 by axis.", "Only the nearest neighbours are listed, so longer bonds may be left out.", "The remaining notes are on the crystal's structure and ground state.", "r²SCAN+rVV10 puts Cu's and Ag's filled d levels too high, so such a compound's gap is typically 1 to 2 eV too narrow, and can close.", "With spin–orbit coupling a gap in r²SCAN+rVV10 is usually too narrow, so it needn't be nearer the real one than the gap without."], "caution": "Some of these results are doubtful; see the notes after them.", "structure": {"cell": {"a": 6.369, "c": 6.322}, "sites": [["Ag", "2e", 0.5, 0, 0], ["Hg", "1b", 0.5, 0.5, 0.5], ["I", "4n", 0.2319, 0.2319, 0.2668]], "relaxed_in": "r²SCAN+rVV10", "starting_structure": "a calculated one from the Materials Project"}, "values": {"stable_charges": null, "transition_levels": null, "formation_energy_with_fermi_level_at_valence_band_top_eV": null, "formation_energy_with_fermi_level_in_mid_gap_eV": null}, "ground_state": {"method": "r²SCAN+rVV10", "program": "our DFT code", "energy_above_hull_meV_per_atom": 9, "magnetic_order": "none"}, "notes_on_the_results": {"notes": ["The band edges are HSE06's, by our DFT code, 2.0 eV apart. Aligned by the mean electrostatic potential, HSE06's valence-band top lies 0.41 eV below r²SCAN+rVV10's, and its conduction-band bottom 0.28 eV above r²SCAN+rVV10's, whose gap is 1.34 eV with the supercell's settings. These values leave out spin–orbit coupling, which narrows the ground state's gap by 0.22 eV. Unless it is said below, a deep level stays put while those edges move, so its depth changes by that edge's shift.", "The defect's levels aren't settled, since at a charge of −3 the whole cell rearranged. Started from the same rearrangement, the perfect supercell gains nothing that matters in PBEsol, so the rearrangement is the defect's own, and reaches too far for this cell.", "The study goes on without counting those runs of the defect, so none of the numbers below is settled. That leaves no calculated state at a charge of −3, though one there may be stable. It may lie far lower, so any formation energy below may be far too high, and any charge beyond those that were calculated is a guess. As the Fermi level rises through the gap, the defect's charge goes from +1 to 0. (+1/0) lies 1.02 eV above the valence-band top and 1.01 eV below the conduction-band bottom.", "At a charge of +1, with two unpaired electrons and 91% of the atoms' spin on one V, it has 4 I at 2.63 Å, where Hg had 4 I at 2.83 Å. At a charge of 0, with three unpaired electrons and 97% of the atoms' spin on one V, it has 4 I at 2.75 Å, where Hg had 4 I at 2.83 Å.", "Formation energy, not settled: 1.10 eV with the Fermi level in mid-gap (0.08 eV at the valence-band top and 1.10 eV at the conduction-band bottom), with chemical potentials, counted from the elements at 0 K, of −1.74 eV for V and −0.18 eV for Hg, in equilibrium with solid HgI₂ from the Materials Project, solid HgI from the Materials Project and solid VI₂ from the Materials Project. By these energies the crystal can't form from I₂ at 1000 K and 1 bar (−1.06 eV for I), so, of the growths that its competing phases allow, the one that needs the least of that gas is taken, whether or not it is the best. These energies put the crystal 9 meV per atom above its competing phases of other formulas, which is within the functional's error, so it is taken as level with them, which narrows the chemical potentials' range or fixes them.", "At a charge of 0 the defect can capture a hole from the valence-band top, which frees 1.02 eV. Its luminescence isn't settled, since its levels aren't, so these numbers are only for information. The atoms then move, by 6.8 amu^½ Å in mass-weighted distance, and give 0.50 eV to phonons, so the emission peaks at 0.52 eV. Of that relaxation, 0.11 eV is the correction for the cell's size, mostly for the ions' polarisation beyond it. The motion and its forces are only those within the cell. By the forces that set off that motion, the phonons' mean energy is 12 meV, and so the Huang–Rhys factor is 42. That makes the band 0.18 eV wide at half its height in the cold, and 0.38 eV at 300 K. The two states' parabolas cross 0.13 eV up, which is the classical barrier to capture without light. Any error in HSE06's gap passes into these energies.", "At a charge of −3 at least one starting structure didn't settle, or rearranged the whole cell, and is left out. Where V has a partly filled d or f shell, its levels are less sure, since r²SCAN misplaces such a shell. At a charge of +3 a state with four unpaired electrons lay lowest in PBEsol, but had some of its charge in a band. So the one that was kept, with no unpaired electrons, may be an excited state, and that charge more stable than it seems.", "Another form of this crystal is 4 meV per atom lower, so this one may be unstable to a distortion that this supercell can't hold."]}, "run_times": {"this_property": ["Our DFT code, r²SCAN single point, 2 runs (7 atoms): 8 s (36 k-points) and 16 s (150 k-points) on 4 vCPUs (AMD EPYC).", "Our DFT code, r²SCAN single point with band energies, 2 runs (7 atoms, 36 k-points): 8 s (bands at 3 k-points) and 19 s (bands at 46 k-points) on 4 vCPUs (AMD EPYC).", "Our DFT code, HSE06 single point with band energies (7 atoms, 54 k-points, bands at 2 k-points): 78 s on 16 vCPUs (Intel Xeon).", "Our DFT code, r²SCAN single point with band energies (7 atoms, 5×5×5 k-mesh, bands at 4 k-points): 14 s on 4 vCPUs (Intel Xeon).", "Our DFT code, r²SCAN DFPT Γ-point phonons, permittivity and Born charges with their ground state (7 atoms, 5×5×5 k-mesh, further k-points of its own for the field's response): 60 s on 16 vCPUs (Intel Xeon).", "pydefect, finite-size charge corrections, 39 runs: 1 to 4 s each on 4 vCPUs, summing to 94 s.", "Its runs, timed or not, include those on the perfect crystal, and any on an element, but not those behind its hull of competing phases."]}}